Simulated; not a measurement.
{"formula": "Sr2AuAl7", "space_group": "P4mm", "property": "electric field gradients and quadrupole couplings", "method": {"name": "r²SCAN", "program": "dft", "known_error": "These runs use's own PAW data, which differ from the ground state's."}, "notes": ["The gradients are for atoms at rest. Vzz is the tensor's principal value of largest size. A coupling is the size of eQVzz/h, for the isotope's tabulated quadrupole moment Q (Stone, IAEA, INDC(NDS)-0833, 2021). A site's number counts its element's sites in the structure's order.", "Spin–orbit coupling is left out, which can move the gradients at and beside Au. In our tests it moved some heavy elements' by next to nothing, and Bi's in Bi₂Se₃ by over half."], "caution": "The crystal's structure or ground state is in some doubt; see the notes after the results.", "values": {"sites": {"Sr1": {"Vzz_1e21_V_per_m2": 2.26, "asymmetry": 0.0, "isotope": "87Sr", "quadrupole_coupling_size_MHz": 16.7, "highest_NQR_line_MHz": 2.78}, "Sr2": {"Vzz_1e21_V_per_m2": 3.63, "asymmetry": 0.0, "isotope": "87Sr", "quadrupole_coupling_size_MHz": 26.8, "highest_NQR_line_MHz": 4.47}, "Au": {"Vzz_1e21_V_per_m2": -15.3, "asymmetry": 0.0, "Vzz_axis": "along c (towards a neighbouring Al)", "isotope": "197Au", "quadrupole_coupling_size_MHz": 202, "highest_NQR_line_MHz": 101}, "Al1": {"Vzz_1e21_V_per_m2": -1.62, "asymmetry": 0.0, "isotope": "27Al", "quadrupole_coupling_size_MHz": 5.74, "highest_NQR_line_MHz": 1.72}, "Al2": {"Vzz_1e21_V_per_m2": -0.42, "asymmetry": 0.0, "isotope": "27Al", "quadrupole_coupling_size_MHz": 1.48, "highest_NQR_line_MHz": 0.444}, "Al3": {"Vzz_1e21_V_per_m2": -1.05, "asymmetry": 0.0, "isotope": "27Al", "quadrupole_coupling_size_MHz": 3.72, "highest_NQR_line_MHz": 1.12}, "Al4": {"Vzz_1e21_V_per_m2": -1.5, "asymmetry": 0.34, "isotope": "27Al", "quadrupole_coupling_size_MHz": 5.31, "highest_NQR_line_MHz": 1.56}, "Al5": {"Vzz_1e21_V_per_m2": -1.96, "asymmetry": 0.1, "isotope": "27Al", "quadrupole_coupling_size_MHz": 6.93, "highest_NQR_line_MHz": 2.08}}}, "structure": {"cell": {"a": 4.343, "c": 11.492}, "sites": [["Sr", "1a", 0, 0, 0], ["Sr", "1b", 0.5, 0.5, 0.4958], ["Au", "1a", 0, 0, 0.378], ["Al", "1a", 0, 0, 0.6019], ["Al", "1b", 0.5, 0.5, 0.1115], ["Al", "1b", 0.5, 0.5, 0.8815], ["Al", "2c", 0.5, 0, 0.2505], ["Al", "2c", 0.5, 0, 0.7439]], "relaxed_in": "r²SCAN", "starting_structure": "a guess, made by putting other elements into another crystal's structure, and relaxing or resizing it with learned potentials"}, "ground_state": {"method": "r²SCAN", "program": "dft", "energy_above_hull_meV_per_atom": 0, "magnetic_order": "none"}, "notes_on_the_results": {"notes": ["By Löwdin's projections in the DFT code, Au's d orbitals hold 9.56 electrons, and dxy + dx²−y² − (dxz + dyz)/2 − dz² is 0.00, with z along the axis of Vzz. These counts move charge from anions to cations, so they compare only between sites with like neighbours, and to about 0.03 electron. A positive imbalance makes Vzz more positive, but uneven p orbitals, which aren't counted, often outweigh it.", "The gradient at Au is less sure than the known error says. Those of linear gold(I) were 11 to 38% too small, and those of square-planar gold(III) up to 1.9 mm/s off, most of all where the measured one is near zero.", "At Sr1, Sr2, Al1, Al2, Al3, Al4 and Al5, a coarser mesh of k-points may change the gradient by up to a quarter, or by 0.04 × 10²¹ V/m² where it is small.", "The remaining notes are on the crystal's structure and ground state.", "Learned potentials relaxed some other structures of this formula and put them higher, and DFT didn't calculate them, so one may still be lower."]}, "run_times": {"this_property": ["r²SCAN single point with electric field gradients (10 atoms, 1,960 k-points): 2.2 min on 4 vCPUs (Intel Xeon).", "r²SCAN single point with electric field gradients on a coarser k-mesh as a check (10 atoms, 864 k-points): 73 s on 4 vCPUs (Intel Xeon).", "r²SCAN single point (10 atoms, 384 k-points): 21 s on 4 vCPUs (AMD EPYC).", "Together these used 15 vCPU-minutes."]}}